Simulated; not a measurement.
{"formula": "SrCaNi4Si2", "space_group": "P-6m2", "property": "electric field gradients and quadrupole couplings", "method": {"name": "r²SCAN", "program": "our DFT code", "known_error": "In our tests on 74 crystals, 83 quadrupole couplings of various elements lay typically 10% from the measured ones, and within 25% four times in five, though small ones can be far off."}, "notes": ["The gradients are for atoms at rest. Vzz is the tensor's principal value of largest size. A coupling is the size of eQVzz/h, for the isotope's tabulated quadrupole moment Q (Stone, IAEA, INDC(NDS)-0833, 2021). A site's number counts its element's sites in the structure's order."], "caution": "Some of these results are doubtful; see the notes after them.", "values": {"sites": {"Sr": {"Vzz_1e21_V_per_m2": -10.9, "asymmetry": 0.0, "isotope": "87Sr", "quadrupole_coupling_size_MHz": 80.2, "highest_NQR_line_MHz": 13.4}, "Ca": {"Vzz_1e21_V_per_m2": -3.79, "asymmetry": 0.0, "Vzz_axis": "along c (towards a neighbouring Ni)", "isotope": "43Ca", "quadrupole_coupling_size_MHz": 3.74, "highest_NQR_line_MHz": 0.802}, "Ni1": {"Vzz_1e21_V_per_m2": 3.91, "asymmetry": 0.0, "isotope": "61Ni", "quadrupole_coupling_size_MHz": 15.3, "highest_NQR_line_MHz": 7.66}, "Ni2": {"Vzz_1e21_V_per_m2": 4.48, "asymmetry": 0.0, "isotope": "61Ni", "quadrupole_coupling_size_MHz": 17.5, "highest_NQR_line_MHz": 8.77}, "Si": {"Vzz_1e21_V_per_m2": 5.64, "asymmetry": 0.0}}}, "structure": {"cell": {"a": 3.981, "c": 10.203}, "sites": [["Sr", "1a", 0, 0, 0], ["Ca", "1d", "1/3", "2/3", 0.5], ["Ni", "2g", 0, 0, 0.2944], ["Ni", "2h", "1/3", "2/3", 0.2231], ["Si", "2i", "2/3", "1/3", 0.2591]], "relaxed_in": "r²SCAN", "starting_structure": "a calculated one from the Open Quantum Materials Database"}, "ground_state": {"method": "r²SCAN", "program": "our DFT code", "energy_above_hull_meV_per_atom": 7, "magnetic_order": "none"}, "notes_on_the_results": {"notes": ["The gradient at Ni1 and Ni2 is less sure than the known error says. In our repeats of gradients over 0.3 × 10²¹ V/m² that passed our other checks, our DFT code's and VASP's sizes differed by over a quarter at 17 of 48 sites of Ni and 12 of 44 of Ir, against 4% of all others.", "At Sr, Ni1, Ni2 and Si, a coarser mesh of k-points may change the gradient by up to a quarter, or by 0.04 × 10²¹ V/m² where it is small."]}, "run_times": {"this_property": ["Our DFT code, r²SCAN single point with electric field gradients (8 atoms, 3,528 k-points): 19 s on 16 vCPUs (AMD EPYC).", "Our DFT code, r²SCAN single point with electric field gradients (8 atoms, 1,792 k-points): 37 s on 4 vCPUs (AMD EPYC).", "Together these used 7.5 vCPU-minutes."]}}